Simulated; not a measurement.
{"film": "amorphous SiO₂ with one OH group to six Si", "guest": "Y", "method": "Plane-wave PAW DFT in our DFT code, at Γ, in fixed periodic cells with one added atom of the guest. Many starts were proposed by a learned potential, and r²SCAN found every structure here, with a cutoff of 330 eV, coarse grids and a held total spin. Energies are single points at those structures, with a free spin and the program's search for lower electronic states, in r²SCAN, r²SCAN+rVV10 and PBEsol at 570 eV, and in HSE06 and DD-PBE0 at 510 eV. (The cutoffs are smooth, and the program's warnings quote their upper ends, 10% higher.) Another method may prefer another site, spin or path than r²SCAN's. DD-PBE0 is PBE0 with 1/ε∞ of exact exchange, here 0.47. A full shell with a wide gap was tested for a magnetic state only in r²SCAN. There is no spin–orbit coupling, and no thermal or zero-point term. A cell's highest filled and lowest empty Kohn–Sham levels are given where they lie at the guest, shifted for its images, which can put them outside the gap.", "cells": "The film is modelled by 5 periodic cells, with no surface, which were chosen from 12 for a low energy and a wide gap. Each was built from chosen groups, with no dangling bond, by Wooten, Winer and Weaire's bond switching on our own rough springs, at a chosen 2.15 g/cm³, so its chemistry is assumed, and a deposited film has more defects. The learned potential PET-MAD-S 1.6 then relaxed each, with or without a brief anneal, and kept whichever of 60 or more local disturbances lowered it, and r²SCAN+rVV10 relaxed it to zero stress. This record uses 3 of them.", "check_against_measurements": "We found no measured energy of solution or charge level to check these against. Ten ions' bonds in silica, two silicate glasses and As₂Se₃ were a mean of 3.7% from those in X-ray absorption, and mostly too long, which missed our mark of 3%. The measured ions have compensating charges nearby, which these lack, and six are in a glass of another composition.", "known_errors": "Cells scatter by a median 0.14 eV, and in 10 trials another seed's first search moved the stablest energy by a mean of 0.15 eV (each about 6% of a typical one), and at worst by 0.65 eV. In cells four times as large, 9 energies at charge +1 moved by a mean of 0.02 eV (about 1%), 16 at +2 by 0.10 eV (2%), and 10 at higher charges by 0.25 eV (5%), and at worst by 0.53 eV. About a tenth of charged sites have a potential that is centred away from the guest, and can be further off. VASP's r²SCAN, at the same structures, differed from 21 energies of solution by a mean of 0.04 eV (1.5%). A search twice as hard found a site over 0.1 eV lower for 16 of 81 charges, and ended that much higher for 3. Real films have rarer and deeper sites, and other defects, than a few small cells do, and their density may differ.", "film_alone": {"atoms_in_a_cell": {"Si": 36, "O": 75, "H": 6}, "density_g_per_cm3": 2.2, "r²SCAN_permittivity_at_Γ_as_a_median_of_three_cells": {"static": 3.94, "optical": 2.13}, "gap_at_Γ_eV": {"r²SCAN": 6.36, "r²SCAN+rVV10": 6.23, "PBEsol": 5.64, "HSE06": 7.5, "DD-PBE0": 10.59}}, "definitions": "An energy of solution is that of moving one atom from its own crystal (hcp Y, relaxed in each semilocal method on a dense mesh), or from the vacuum, to the lowest site found in a cell. Any electrons go to or from the middle of that method's gap. A real contact sets another Fermi level, and each eV higher adds the charge × 1 eV, so a negative energy needn't mean that the metal dissolves. A charge is the whole cell's, and needn't be the guest's oxidation state. Its images are corrected by Kumagai and Oba's scheme. Charges from 0 to +3 were tried. A learned potential relaxed over 100 starts in a cell, in its voids and its bonds, and at each charge r²SCAN relaxed the lowest few and some others. In cell 1 r²SCAN also started from low sites found there for Mg. The guest replaces no atom, so a slow reaction with the film could end lower. A charge has values only if r²SCAN leaves no loose electron, hole or spin in the film in at least half of the cells, though the film's own bonds may take up or give a pair of electrons. A level under 0 or over the gap lies in a band. Two of the film's atoms count as bonded up to 0.33 Å over their covalent radii's sum, unless both are Si, Ge, B or P and they share two or more N, O or C neighbours. A bond is listed as broken or made only if their distance also changes by over 0.5 Å, and a metal's contacts with metals, Si or Ge aren't listed.", "stablest_charge_at_mid-gap": {"r²SCAN": "+1", "r²SCAN+rVV10": "+1", "PBEsol": "+1", "HSE06": "+1", "DD-PBE0": "+1"}, "its_mean_energy_of_solution_eV": {"from_its_crystal": {"r²SCAN": -3.88, "r²SCAN+rVV10": -4.03, "PBEsol": -3.32}, "from_the_free_atom": {"r²SCAN": -7.99, "r²SCAN+rVV10": -8.36, "PBEsol": -7.93, "HSE06": -7.84, "DD-PBE0": -8.25}}, "references'_moments_μB": {"the_free_atom": 1.0, "an_atom_of_its_crystal": {"r²SCAN": 0.7, "r²SCAN+rVV10": 0.6, "PBEsol": 0.0}}, "mean_charge_levels_over_the_valence_edge_eV": {"r²SCAN": {"+3/+1": 1.53, "+1/0": 5.27}, "r²SCAN+rVV10": {"+3/+1": 1.55, "+1/0": 5.23}, "PBEsol": {"+3/+1": 1.36, "+1/0": 4.93}, "HSE06": {"+3/+1": 2.46, "+1/0": 6.24}, "DD-PBE0": {"+3/+1": 4.4, "+1/0": 8.24}}, "methods_agree_on": {"the_stablest_charge": true, "the_sign_from_its_crystal": true, "the_sign_from_the_free_atom": true}, "by_charge": {"0": {"mean_from_its_crystal_eV": {"r²SCAN": -1.79, "r²SCAN+rVV10": -1.91, "PBEsol": -1.21}, "mean_from_the_free_atom_eV": {"r²SCAN": -5.9, "r²SCAN+rVV10": -6.25, "PBEsol": -5.82, "HSE06": -5.35, "DD-PBE0": -5.31}, "r²SCAN_lowest_sites": {"cell 1": {"from_its_crystal_eV": -1.48, "film's_bonds_changed": {"broken": {"Si–O": 5, "O–H": 2}, "made": {"Si–O": 4, "Si–H": 1, "O–H": 1}}, "neighbours_Å": "O 2.11, O 2.19, O 2.43, O 2.50, O 2.57, O 2.83, O 2.96", "guest's_Bader_charge_e": 1.84, "cell's_moment_μB": 1.0, "guest's_Hirshfeld_moment_μB": 0.49, "highest_filled_level": {"over_the_film's_valence_edge_eV": 5.23, "share_on_the_guest": 0.34}, "atoms_within_3.6_Å_of_the_guest_xyz": "O 1.99 0.37 0.60; O -1.19 -1.75 -0.54; O -1.86 1.50 0.47; O -0.56 0.57 -2.37; O 0.82 -2.30 0.81; H -1.80 1.20 1.41; O 1.54 -0.87 -2.20; O 1.16 2.72 0.12; Si -0.69 -2.89 0.45; Si 2.53 1.84 0.36; Si 0.76 0.08 -3.26"}, "cell 2": {"from_its_crystal_eV": -1.9, "film's_bonds_changed": {"broken": {"Si–O": 1, "O–H": 3}, "made": {"Si–O": 1, "O–H": 1, "H–H": 1}}, "neighbours_Å": "O 2.11, O 2.15, H 2.17, H 2.17, O 2.50, O 2.72, O 2.81", "guest's_Bader_charge_e": 1.96, "cell's_moment_μB": 1.0, "guest's_Hirshfeld_moment_μB": 0.5, "highest_filled_level": {"over_the_film's_valence_edge_eV": 5.37, "share_on_the_guest": 0.32}, "atoms_within_3.6_Å_of_the_guest_xyz": "O 1.16 -0.06 -1.75; O -1.80 -0.83 -0.85; H 1.66 0.32 1.35; H 1.28 1.06 1.39; O 0.33 -2.36 0.76; O -1.53 2.14 -0.70; O -0.17 -0.73 2.71; Si -2.09 -0.67 -2.40; Si 0.08 -2.33 2.38; O -1.50 0.77 -2.95; Si -1.31 2.23 -2.33; Si 0.89 -3.47 -0.36"}, "cell 3": {"from_its_crystal_eV": -2.0, "film's_bonds_changed": {"broken": {"Si–O": 1, "O–H": 2}, "made": {"H–H": 1}}, "neighbours_Å": "O 2.07, O 2.09, O 2.20, O 2.40, O 2.62", "guest's_Bader_charge_e": 2.31, "cell's_moment_μB": 1.0, "highest_filled_level": {"over_the_film's_valence_edge_eV": 2.15, "share_on_the_guest": 0.0}, "lowest_empty_level": {"over_the_film's_valence_edge_eV": 5.05, "share_on_the_guest": 0.01}, "atoms_within_3.6_Å_of_the_guest_xyz": "O 1.87 -0.77 0.45; O 0.73 1.90 -0.45; O -1.46 -1.58 -0.48; O -0.47 0.69 2.25; O -2.22 1.28 0.55; H -2.34 -0.59 -1.59; O -2.64 0.32 -1.84; Si -1.95 1.45 2.13; Si 2.14 2.56 -0.76; Si -1.78 -2.97 0.22; Si 0.78 1.03 3.34"}}}, "+1": {"mean_from_its_crystal_eV": {"r²SCAN": -3.88, "r²SCAN+rVV10": -4.03, "PBEsol": -3.32}, "mean_from_the_free_atom_eV": {"r²SCAN": -7.99, "r²SCAN+rVV10": -8.36, "PBEsol": -7.93, "HSE06": -7.84, "DD-PBE0": -8.25}, "r²SCAN_lowest_sites": {"cell 1": {"from_its_crystal_eV": -3.65, "charge_correction_in_that_eV": 0.47, "film's_bonds_changed": {"broken": {"Si–O": 5, "O–H": 2}, "made": {"Si–O": 4, "Si–H": 1, "O–H": 1}}, "neighbours_Å": "O 2.08, O 2.11, O 2.34, O 2.46, O 2.55, O 2.63", "guest's_Bader_charge_e": 2.3, "cell's_moment_μB": 0, "atoms_within_3.6_Å_of_the_guest_xyz": "O 1.82 0.43 0.92; O -1.31 -1.65 -0.16; O -0.50 0.62 -2.21; O -1.82 1.39 0.92; O 1.48 -0.85 -1.90; O 0.76 -2.29 1.05; O 1.12 2.79 0.32; Si -0.77 -2.87 0.71; H -1.76 1.80 1.80; Si 2.45 1.87 0.63; Si 0.81 0.06 -3.08; O -2.82 1.43 -1.44; Si -2.09 0.73 -2.68"}, "cell 2": {"from_its_crystal_eV": -4.03, "charge_correction_in_that_eV": 0.47, "film's_bonds_changed": {"broken": {"Si–O": 1, "O–H": 3}, "made": {"Si–O": 1, "O–H": 1, "H–H": 1}}, "neighbours_Å": "O 2.03, O 2.07, O 2.39, H 2.48, O 2.64, O 2.76", "guest's_Bader_charge_e": 2.27, "cell's_moment_μB": 0, "highest_filled_level": {"over_the_film's_valence_edge_eV": -0.65, "share_on_the_guest": 0.01}, "lowest_empty_level": {"over_the_film's_valence_edge_eV": 5.41, "share_on_the_guest": 0.52}, "atoms_within_3.6_Å_of_the_guest_xyz": "O -1.68 -0.76 -0.85; O 1.25 -0.05 -1.64; O 0.56 -2.19 0.78; H 0.58 2.01 1.34; H 1.28 1.75 1.28; O -1.38 2.17 -0.60; O 0.03 -0.59 2.69; Si -1.99 -0.59 -2.41; Si 0.25 -2.22 2.41; O -1.36 0.85 -2.88; Si -1.17 2.31 -2.25; Si 1.06 -3.38 -0.33; O 0.06 -3.23 -1.55"}, "cell 3": {"from_its_crystal_eV": -3.96, "charge_correction_in_that_eV": 0.49, "film's_bonds_changed": {"broken": {"Si–O": 1, "O–H": 2}, "made": {"Si–O": 1, "H–H": 1}}, "neighbours_Å": "O 2.03, O 2.03, O 2.45, H 2.48, O 2.48", "guest's_Bader_charge_e": 2.28, "cell's_moment_μB": 0, "highest_filled_level": {"over_the_film's_valence_edge_eV": -0.56, "share_on_the_guest": 0.01}, "atoms_within_3.6_Å_of_the_guest_xyz": "O 0.71 -1.90 0.01; O 1.33 0.48 -1.46; O 1.50 0.29 1.92; H -1.25 -0.39 -2.10; O -0.65 2.37 0.34; H -1.41 -1.08 -1.85; H 1.41 1.03 2.53; O -2.22 -2.29 0.64; Si 2.22 -2.40 -0.09; Si -1.70 2.64 -0.96; O -1.05 2.09 -2.32; O -1.75 -0.68 2.73; O -2.89 1.57 -0.66; Si 2.05 0.64 -2.89"}}}, "+2": {"mean_from_its_crystal_eV": {"r²SCAN": -0.9, "r²SCAN+rVV10": -1.17, "PBEsol": -0.55}, "mean_from_the_free_atom_eV": {"r²SCAN": -5.01, "r²SCAN+rVV10": -5.51, "PBEsol": -5.16, "HSE06": -5.19, "DD-PBE0": -6.0}, "r²SCAN_lowest_sites": {"cell 1": {"from_its_crystal_eV": -1.01, "charge_correction_in_that_eV": 1.6, "film's_bonds_changed": {"broken": {"Si–O": 1}}, "neighbours_Å": "O 2.03, O 2.31, O 2.36, O 2.45, O 2.49, O 2.50, O 2.61", "guest's_Bader_charge_e": 2.34, "cell's_moment_μB": 1.0, "guest's_Hirshfeld_moment_μB": 0.01, "highest_filled_level": {"over_the_film's_valence_edge_eV": 0.45, "share_on_the_guest": 0.01}, "lowest_empty_level": {"over_the_film's_valence_edge_eV": 3.21, "share_on_the_guest": 0.02}, "atoms_within_3.6_Å_of_the_guest_xyz": "O 0.93 -1.53 0.96; O 0.54 -1.48 -1.69; O 1.30 1.05 1.66; O -1.71 -0.12 1.75; O -2.38 -0.45 -0.56; O -0.52 2.38 0.57; O 1.96 0.99 -1.41; H 1.50 -1.64 -1.76; Si 0.46 2.46 1.90; H -1.79 0.08 2.70; Si -3.11 -0.45 0.95; O -0.13 2.06 -2.56; Si 1.64 -2.92 1.22"}, "cell 2": {"from_its_crystal_eV": -0.79, "charge_correction_in_that_eV": 1.69, "film's_bonds_changed": "none", "neighbours_Å": "O 2.39, O 2.41, O 2.43, O 2.46, O 2.46, O 2.62, O 2.72", "guest's_Bader_charge_e": 1.77, "cell's_moment_μB": 1.0, "guest's_Hirshfeld_moment_μB": 0.68, "highest_filled_level": {"over_the_film's_valence_edge_eV": 3.49, "share_on_the_guest": 0.6}, "atoms_within_3.6_Å_of_the_guest_xyz": "O 0.02 2.10 1.15; O 1.95 -1.25 -0.64; O -1.41 -0.90 1.77; O 0.09 1.66 -1.81; O -2.44 -0.16 -0.34; O 0.25 -1.15 -2.35; O 2.06 1.74 -0.36; H 2.78 -1.41 -0.16; H -0.50 1.72 -2.56; Si 1.89 -1.06 -2.28; Si 1.74 1.80 -1.96; Si -2.89 -0.97 1.02; Si 1.55 2.73 0.85; O 2.30 0.46 -2.66; Si -1.40 2.93 1.50; Si -3.09 0.33 -1.79"}, "cell 3": {"from_its_crystal_eV": -0.89, "charge_correction_in_that_eV": 1.68, "film's_bonds_changed": "none", "neighbours_Å": "O 2.38, O 2.43, O 2.45, O 2.45, O 2.57", "guest's_Bader_charge_e": 1.77, "cell's_moment_μB": 1.0, "guest's_Hirshfeld_moment_μB": 0.77, "highest_filled_level": {"over_the_film's_valence_edge_eV": 2.53, "share_on_the_guest": 0.7}, "lowest_empty_level": {"over_the_film's_valence_edge_eV": 4.16, "share_on_the_guest": 0.72}, "atoms_within_3.6_Å_of_the_guest_xyz": "O -1.97 0.74 1.11; O 0.75 0.89 -2.13; O -1.62 0.50 -1.78; O 1.75 -1.30 1.14; O -1.19 -1.50 1.71; H -2.54 0.81 -1.79; Si -0.62 0.76 -3.07; O -1.43 2.90 -0.21; Si -2.41 -0.48 2.16; Si 1.73 -2.91 0.62; O 1.46 -3.02 -0.96; Si -2.43 2.32 0.91"}}}, "+3": {"mean_from_its_crystal_eV": {"r²SCAN": -0.57, "r²SCAN+rVV10": -0.89, "PBEsol": -0.4}, "mean_from_the_free_atom_eV": {"r²SCAN": -4.68, "r²SCAN+rVV10": -5.22, "PBEsol": -5.01, "HSE06": -5.25, "DD-PBE0": -6.45}, "r²SCAN_lowest_sites": {"cell 1": {"from_its_crystal_eV": -1.16, "charge_correction_in_that_eV": 3.6, "film's_bonds_changed": "none", "neighbours_Å": "O 2.27, O 2.32, O 2.41, O 2.43, O 2.45, O 2.48, O 2.50, O 2.71", "guest's_Bader_charge_e": 2.39, "cell's_moment_μB": 0, "lowest_empty_level": {"over_the_film's_valence_edge_eV": 2.95, "share_on_the_guest": 0.68}, "atoms_within_3.6_Å_of_the_guest_xyz": "O 0.55 -1.81 -1.26; O 1.29 0.77 1.76; O -2.31 -0.60 -0.36; O -0.45 2.23 0.84; O -1.51 -0.31 1.90; O 1.25 -1.65 1.36; O 2.11 0.70 -1.13; O -0.02 1.71 -2.10; H 1.51 -1.94 -1.45; Si 0.55 2.21 2.15; Si 1.90 -0.59 2.48; H -1.54 -0.10 2.85; Si -2.98 -0.61 1.18; Si 1.61 1.76 -2.34; Si -2.77 -1.55 -1.67"}, "cell 2": {"from_its_crystal_eV": -0.52, "charge_correction_in_that_eV": 3.73, "film's_bonds_changed": "none", "neighbours_Å": "O 2.30, O 2.34, O 2.34, O 2.34, O 2.35, O 2.59, O 2.61", "guest's_Bader_charge_e": 2.38, "cell's_moment_μB": 0, "lowest_empty_level": {"over_the_film's_valence_edge_eV": 2.44, "share_on_the_guest": 0.65}, "atoms_within_3.6_Å_of_the_guest_xyz": "O 0.06 1.97 1.18; O 1.89 -1.25 -0.59; O -2.30 -0.17 -0.42; O -1.33 -0.90 1.71; O 0.04 1.55 -1.77; O 0.19 -1.19 -2.30; O 2.00 1.64 -0.36; H -0.61 1.71 -2.47; H 2.74 -1.44 -0.15; Si 1.84 -1.11 -2.27; Si 1.70 1.75 -1.97; Si -2.83 -0.99 0.94; Si 1.57 2.69 0.84; O 2.25 0.40 -2.66; Si -1.37 2.87 1.50"}, "cell 3": {"from_its_crystal_eV": -0.03, "charge_correction_in_that_eV": 3.88, "film's_bonds_changed": "none", "neighbours_Å": "O 2.28, O 2.29, O 2.34, O 2.41, O 2.59, O 2.66", "guest's_Bader_charge_e": 2.41, "cell's_moment_μB": 0, "lowest_empty_level": {"over_the_film's_valence_edge_eV": 2.17, "share_on_the_guest": 0.74}, "atoms_within_3.6_Å_of_the_guest_xyz": "O 1.49 -1.55 -0.74; O -0.84 -0.64 2.03; O 0.22 2.31 -0.26; O 1.93 0.40 1.39; O -1.32 -2.23 0.07; O -1.86 1.38 -1.29; H 1.57 -2.45 -0.35; H 1.93 1.25 1.87; Si -1.31 -2.26 1.71; Si -0.80 2.61 -1.61; O 2.59 0.26 -2.11; Si 3.04 -1.06 -1.28"}}}}, "run_times": ["the guest's starting places, by geometry alone, 3 runs: 32 s each on 4 vCPUs (Intel Xeon).", "relaxations with a learned potential, and not DFT, 24 runs (118 atoms): 6 to 41 s each on one shared H100.", "relaxations at each charge, in r²SCAN at the searches' cutoff, in our DFT code, 3 runs (118 atoms): 129 to 148 s each on one H100.", "relaxations at each charge, in r²SCAN at the searches' cutoff, in our DFT code, 7 runs (118 atoms): 55 to 599 s each on 4 vCPUs (AMD EPYC, AMD EPYC 9755).", "relaxations of the film with the guest taken out, in r²SCAN at the searches' cutoff, in our DFT code, 4 runs (117 atoms): 295 to 804 s each on 4 vCPUs (AMD EPYC 9755).", "single points in r²SCAN, with the search for lower states, in our DFT code, 4 runs (117 atoms): 106 to 514 s each on 8 vCPUs (AMD EPYC 9755).", "single points in r²SCAN, then r²SCAN+rVV10, then PBEsol, with the search for lower states, in our DFT code, 15 runs (117 to 118 atoms): 43 to 362 s each on 8 vCPUs (AMD EPYC, AMD EPYC 9755, Intel Xeon).", "single points in HSE06, then DD-PBE0, with the search for lower states, in our DFT code, 3 runs (117 atoms): 13 to 15 s each on one H200.", "single points in HSE06, then DD-PBE0, with the search for lower states, in our DFT code, 12 runs (118 atoms): 15 to 37 s each on one H100.", "the free atom in r²SCAN, in our DFT code (1 atoms): 145 s on 8 vCPUs (AMD EPYC).", "the free atom in r²SCAN+rVV10, in our DFT code (1 atoms): 207 s on 8 vCPUs (AMD EPYC).", "the free atom in PBEsol, in our DFT code (1 atoms): 84 s on 8 vCPUs (AMD EPYC).", "the free atom in HSE06, in our DFT code (1 atoms): 171 s on 8 vCPUs (AMD EPYC).", "the free atom in DD-PBE0, in our DFT code (1 atoms): 544 s on 8 vCPUs (AMD EPYC).", "the guest's own crystal, relaxed in r²SCAN, in our DFT code (2 atoms): 64 s on 8 vCPUs (AMD EPYC).", "the guest's own crystal, relaxed in r²SCAN+rVV10, in our DFT code (2 atoms): 63 s on 8 vCPUs (AMD EPYC).", "the guest's own crystal, relaxed in PBEsol, in our DFT code (2 atoms): 26 s on 8 vCPUs (AMD EPYC)."]}